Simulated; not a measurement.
{"formula": "Ca2LaRh", "space_group": "Cmcm", "property": "plasma frequency and Fermi velocity", "method": {"name": "r²SCAN", "program": "The DFT code and BoltzTraP2 26.3.1", "known_error": "In our tests on 28 metals, its plasma frequencies missed the measured ones by 13% in the median and were mostly too high, most of all in the magnets Fe and FeSn, at 1.7 and 2.6 times the measured."}, "notes": ["BoltzTraP2 interpolated the bands from 2702 irreducible k-points. The sums over the Fermi surface are at 300 K, without spin–orbit coupling. The plasma frequency is Drude's, unscreened. All electrons are taken to have one mean free path λ, which isn't calculated. Correlations that make electrons heavier are left out."], "values": {"plasma_frequency_eV": 1.79, "rms_fermi_velocity_1e5_m_per_s": 2.92, "resistivity_times_mean_free_path_1e-16_ohm_m2": 47.7, "lowest_plasma_frequency_eV": 1.64, "highest_plasma_frequency_eV": 1.89, "resistivity_times_mean_free_path_along_best_axis_1e-16_ohm_m2": 41.4, "resistivity_times_mean_free_path_along_worst_axis_1e-16_ohm_m2": 54.6}, "structure": {"cell": {"a": 3.955, "b": 13.102, "c": 9.864}, "sites": [["Ca", "8f", 0, 0.1492, 0.0725], ["La", "4c", 0, 0.4102, 0.25], ["Rh", "4c", 0, 0.7742, 0.25]], "relaxed_in": "r²SCAN", "starting_structure": "a calculated one from the Alexandria database"}, "ground_state": {"method": "r²SCAN", "program": "dft", "energy_above_hull_meV_per_atom": 0, "magnetic_order": "none"}, "notes_on_the_results": {"notes": ["The plasma frequency is 1.89 eV along b, 1.83 along a and 1.64 along c, with a root mean square of 1.79. On their own k-mesh, these sums have 0.46 states per eV and atom at the Fermi level.", "The resistivity times λ is 41.4 × 10⁻¹⁶ Ω m² along a, 48.8 along b and 54.6 along c, with a harmonic mean of 47.7."]}, "run_times": {"this_property": ["r²SCAN single point with band energies (8 atoms, 160 k-points, bands at 66 k-points): 24 s on 4 vCPUs (AMD EPYC).", "r²SCAN single point with band energies, 9 runs (8 atoms, 160 k-points): from 12 s (bands at 168 k-points) to 36 s (bands at 1,020 k-points) on 16 vCPUs (AMD EPYC), summing to 3.3 min.", "BoltzTraP2, band interpolation and Boltzmann transport, 5 runs (8 atoms, 6 bands): from 2 s (66 irreducible k-points) to 41 s (2,702 irreducible k-points) on 4 vCPUs (Intel Xeon), summing to 53 s.", "Together these used 58 vCPU-minutes."]}}